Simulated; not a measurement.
{"formula": "SnSeS", "space_group": "P6_3mc", "property": "band gap under pressure", "method": {"name": "r²SCAN+rVV10, from cells of slightly less and more volume with the shape and atoms relaxed, at 0 K", "program": "dft", "known_error": "In our tests of r²SCAN on nine mostly stiff crystals without moments, the gap's dE/d ln V was on average 1.0 eV from the measured one and its dE/dP 7 meV per GPa, though a soft crystal's error per GPa can be many times that."}, "notes": ["Its molecules, chains or layers are only weakly bound to one another, so the modulus, and any slope per GPa, is rough.", "The slopes leave out spin–orbit coupling, which can change them.", "The remaining notes are on the crystal's structure and ground state.", "With spin–orbit coupling a gap in r²SCAN+rVV10 is usually too narrow, so it needn't be nearer the real one than the gap without."], "caution": "The crystal's structure or ground state is in some doubt; see the notes after the results.", "values": {"gap_slope_with_pressure_meV_per_GPa": -66.2, "gap_slope_with_log_volume_eV": 1.68, "least_direct_gap_slope_with_log_volume_eV": 1.89, "hydrostatic_bulk_modulus_GPa": 25.3}, "structure": {"cell": {"a": 3.745, "c": 12.157}, "sites": [["Sn", "2b", "1/3", "2/3", 0], ["Se", "2a", 0, 0, 0.131], ["S", "2b", "1/3", "2/3", 0.3809]], "relaxed_in": "r²SCAN+rVV10", "starting_structure": "a calculated one from the Open Quantum Materials Database"}, "ground_state": {"method": "r²SCAN+rVV10", "program": "dft", "energy_above_hull_meV_per_atom": 13, "band_gap_eV": 1.04, "band_gap_with_spin_orbit_eV": 0.92, "magnetic_order": "none"}, "notes_on_the_results": {"notes": ["With 2% less and more volume (steps of 0.02 in ln V), and the shape and atoms relaxed, the pressure changes by +0.56 and −0.45 GPa, which is a bulk modulus of 25.3 GPa. Each 1% of volume changes a by 0.10% and c by 0.81%.", "The r²SCAN+rVV10 gap changes by −37 meV when squeezed and by +30 meV when stretched, so dE/d ln V is 1.68 eV and dE/dP is −66.2 meV per GPa.", "The least direct gap changes by −38 meV when squeezed and by +38 meV when stretched, so its dE/d ln V is 1.89 eV and its dE/dP is −74.6 meV per GPa.", "The remaining notes are on the crystal's structure and ground state.", "Another structure of this formula, one from OQMD in space group Pmn2_1, lies 8 meV per atom below the crystal.", "At its size, the gap in r²SCAN+rVV10 is typically 20 to 40% too narrow, by our tests, and can be under half the real one."]}, "run_times": {"this_property": ["r²SCAN+rVV10 relaxation in a fixed cell, 5 runs (6 atoms, 300 k-points): from 8 s (1 step) to 30 s (5 steps) on 4 vCPUs, summing to 74 s.", "r²SCAN+rVV10 single point with band energies, 3 runs (6 atoms): from 8 s (243 k-points, bands at 40 k-points) to 9 s (72 k-points, bands at 39 k-points) on 4 vCPUs, summing to 25 s.", "Together these used 6.6 vCPU-minutes."]}}